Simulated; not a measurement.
{"formula": "PtCu3", "space_group": "I4/mmm", "property": "plasma frequency and Fermi velocity", "method": {"name": "r²SCAN", "program": "The DFT code and BoltzTraP2 26.3.1", "known_error": "In our tests on 28 metals, its plasma frequencies missed the measured ones by 13% in the median and were mostly too high, most of all in the magnets Fe and FeSn, at 1.7 and 2.6 times the measured."}, "notes": ["BoltzTraP2 interpolated the bands from 330 irreducible k-points. The sums over the Fermi surface are at 300 K, without spin–orbit coupling. The plasma frequency is Drude's, unscreened. All electrons are taken to have one mean free path λ, which isn't calculated. Correlations that make electrons heavier are left out."], "caution": "The crystal's structure or ground state is in some doubt; see the notes after the results.", "values": {"plasma_frequency_eV": 6.57, "rms_fermi_velocity_1e5_m_per_s": 8.22, "resistivity_times_mean_free_path_1e-16_ohm_m2": 9.57, "lowest_plasma_frequency_eV": 6.46, "highest_plasma_frequency_eV": 6.79, "resistivity_times_mean_free_path_along_best_axis_1e-16_ohm_m2": 8.54, "resistivity_times_mean_free_path_along_worst_axis_1e-16_ohm_m2": 10.2}, "structure": {"cell": {"a": 3.731, "c": 7.199}, "sites": [["Pt", "2a", 0, 0, 0], ["Cu", "2b", 0, 0, 0.5], ["Cu", "4d", 0, 0.5, 0.25]], "relaxed_in": "r²SCAN", "starting_structure": "a calculated one from the Alexandria database"}, "ground_state": {"method": "r²SCAN", "program": "dft", "energy_above_hull_meV_per_atom": 16, "magnetic_order": "none"}, "notes_on_the_results": {"notes": ["The plasma frequency is 6.46 eV in the ab plane and 6.79 along c, with a root mean square of 6.57. On their own k-mesh, these sums have 0.31 states per eV and atom at the Fermi level.", "The resistivity times λ is 10.2 × 10⁻¹⁶ Ω m² in the ab plane and 8.54 along c, with a harmonic mean of 9.57.", "The remaining notes are on the crystal's structure and ground state.", "The crystal lies 16 meV per atom above another structure of this formula, one built by analogy with a form of PdCu₃, in space group P4/mmm.", "Another structure of this formula, one from the Materials Project in space group Pm-3m, lies 15 meV per atom below the crystal."]}, "run_times": {"this_property": ["r²SCAN single point with band energies, 3 runs (4 atoms, 864 k-points): from 12 s (bands at 320 k-points) to 17 s (bands at 330 k-points) on 4 vCPUs (Intel Xeon), summing to 43 s.", "BoltzTraP2, band interpolation and Boltzmann transport, 2 runs (4 atoms, 3 bands): 7 s (330 irreducible k-points) and 8 s (153 irreducible k-points) on 4 vCPUs (AMD EPYC).", "Together these used 3.9 vCPU-minutes."]}}